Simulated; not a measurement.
{"material": "amorphous SiO₂/largely crystalline HfO₂ with an oxide layer of 75% La and 25% B", "family": "dipole layers between amorphous silica and largely crystalline hafnia", "design": {"dopant": "B", "codopant": "La", "share": 75}, "added_cations_1e14_per_cm2": {"B": 1.81, "La": 5.44}, "method": "Learned potentials made this structure. NEP89 quenched the two films, and PET-MAD relaxed them, and then, with every mass set to 25 u, melted the middle of the stack at 5000 K, held it at 3200 K for 4.5 ps, cooled it to 1400 K in 9 ps and then to 100 K, and relaxed it. r²SCAN at 500 eV (PAW, Γ point, dipole correction) then relaxed it for up to 12 steps, towards 0.12 eV/Å. Atoms tagged 0 stayed where the potentials put them, and those tagged 2 moved as one body. The undoped stacks' and crystalline oxides' values were calculated beforehand in the DFT code, with the same PAW files. A threshold shift is the vacuum step of a blank, which is the same stack with a layer of HfO₂, less this stack's.", "check_against_measurements": "This method missed its check: for six elements, differences between mean shifts were 0.32 V off, where 0.25 was allowed and predicting no change gives 0.44. That supports a large change's direction, and not its size. The other quantities are unchecked.", "limits": "There is no silicon channel, gate metal or fixed charge, and the layer was put at the interface by hand. The potentials have no explicit long-range electrostatics. PET-MAD's energies favour large dipoles more than r²SCAN's do, so it probably exaggerates differences between layers. The slab's free faces can set its gap. The melt's height is fixed by an assumed volume for each oxide, which the added thickness mostly repeats.", "note": "This is one small glass. Its step scatters from glass to glass by 0.6 to 1.2 V, depending on the layer, so only the mean of many is a prediction. A state's shares are as the DFT code divides it among the atoms, and another division would give other shares.", "zero_of_the_shifts": "The blank only adds HfO₂ to HfO₂, which should shift nothing, yet its vacuum step lies 0.26 ± 0.05 V from that of the stack with no layer, for an unknown cause. So the zero of these shifts is unsure by about that much, and those from the blank were mostly more negative than the measured ones.", "threshold_shift_of_all_cells_V": {"mean": -0.609, "standard_error": 0.068, "cells": 127, "mean_from_the_stack_with_no_layer": -0.345}, "r2SCAN": {"vacuum_step_hafnia_less_silica_eV": -1.129, "slab_gap_eV": 4.214, "highest_filled_state_shares": {"O": 0.96, "Si": 0.01, "Hf": 0.02, "La": 0.01, "B": 0.0}, "lowest_empty_state_shares": {"O": 0.39, "Si": 0.0, "Hf": 0.59, "La": 0.02, "B": 0.0}, "threshold_shift_V": 0.355, "largest_force_left_eV_per_angstrom": 0.074, "dopants": {"B": {"effective_coordination_number": 2.95, "oxygen_bond_angstrom": 1.371, "share_of_its_oxygens_on_Si": 0.17, "share_of_its_oxygens_on_Hf": 0.83}, "La": {"effective_coordination_number": 4.92, "oxygen_bond_angstrom": 2.414, "share_of_its_oxygens_on_Si": 0.44, "share_of_its_oxygens_on_Hf": 0.6}}, "Si_O_Si_bridges": 41, "oxygens_on_one_Si": 14, "O_O_bonds": 0}, "structure_from_the_learned_potentials": {"cell_angstrom": [10.5, 10.5, 29.0], "elements": "O O O O O O Si O O O O Si O Si O O O O O O Si Si O O O Si O O Si Si O O Si O O O Si Si O O O Si O Si O Si O O O O O Si Si Si O O Si Si O Si O Si O Si O O O Si O O O Si O O O Hf O O O Hf Hf Hf O O O Hf Hf O O O O O O O O O O O Hf O O Hf O Hf O Hf O O Hf Hf O O Hf O O Hf Hf Hf O O O O O Hf Hf Hf O O O O O O Hf O O O Hf Hf O O Hf Hf O O O La O O O O La O O O O La O O La B O La B La", "tags": "10001101011011010100010001101011110100110100101110011000110110110010001012112222121121221212222111111221211221212112211222212111121221121112221211111111111111111111", "positions_angstrom": [[10.133, 9.074, 14.649], [0.661, 9.747, 8.007], [6.392, 0.08, 5.742], [7.056, 6.276, 7.631], [7.429, 3.382, 12.247], [6.702, 4.508, 9.73], [3.548, 4.322, 8.253], [10.172, 3.041, 11.53], [1.014, 5.761, 5.384], [1.682, 9.588, 10.561], [3.264, 1.071, 11.631], [2.032, 4.522, 5.683], [2.222, 3.052, 15.021], [6.254, 9.54, 9.731], [0.21, 8.219, 5.888], [8.871, 2.196, 9.332], [8.786, 9.761, 6.731], [3.428, 5.328, 9.495], [6.623, 9.384, 8.156], [3.448, 2.837, 8.901], [7.683, 5.137, 8.562], [4.895, 1.303, 11.368], [4.848, 4.446, 7.284], [6.923, 8.059, 5.806], [3.56, 4.6, 5.031], [10.487, 5.55, 9.141], [0.362, 4.654, 14.328], [0.083, 6.417, 7.795], [1.49, 10.466, 9.216], [8.781, 2.547, 7.756], [3.367, 6.899, 11.457], [5.797, 7.686, 12.406], [2.532, 10.129, 11.854], [3.839, 9.243, 12.184], [0.452, 0.403, 5.628], [2.176, 4.731, 11.98], [10.4, 6.648, 6.185], [6.131, 1.59, 6.309], [1.474, 9.863, 13.058], [0.998, 6.222, 10.236], [1.228, 3.154, 5.234], [2.485, 5.72, 10.764], [7.602, 1.926, 6.868], [0.953, 1.858, 6.195], [0.356, 3.97, 9.196], [5.069, 4.354, 5.677], [8.909, 5.71, 9.598], [5.47, 0.432, 10.11], [5.085, 2.886, 11.027], [2.431, 1.623, 6.804], [10.278, 2.245, 7.249], [10.335, 2.616, 10.02], [6.286, 3.938, 11.24], [3.51, 1.493, 7.996], [5.62, 2.829, 5.357], [5.017, 1.381, 7.462], [4.522, 8.013, 11.427], [6.217, 6.277, 13.138], [8.871, 6.285, 5.699], [0.689, 3.481, 15.429], [0.828, 1.371, 9.674], [7.275, 6.494, 6.04], [5.591, 5.139, 12.163], [0.596, 8.498, 13.442], [2.263, 4.556, 7.295], [8.531, 4.134, 7.624], [7.498, 9.346, 10.726], [10.399, 9.663, 6.561], [6.222, 5.468, 5.285], [3.064, 0.186, 8.806], [5.129, 8.346, 9.985], [7.186, 9.444, 6.621], [9.427, 6.648, 18.101], [4.042, 10.197, 23.957], [5.082, 9.144, 18.47], [9.135, 7.776, 19.747], [9.278, 2.551, 21.955], [7.538, 7.757, 23.911], [7.544, 10.2, 23.96], [5.79, 3.798, 23.539], [5.78, 2.244, 19.645], [7.541, 1.14, 22.434], [8.053, 10.107, 16.586], [7.589, 1.619, 20.265], [4.04, 2.504, 23.907], [0.873, 0.191, 18.581], [4.044, 6.384, 22.434], [9.291, 0.02, 22.146], [2.043, 6.542, 18.126], [4.039, 4.948, 23.965], [0.374, 8.932, 19.526], [2.284, 2.544, 21.954], [0.545, 4.944, 23.969], [9.286, 7.798, 21.954], [5.793, 0.021, 22.142], [7.582, 8.882, 19.358], [7.576, 6.514, 20.357], [4.21, 4.423, 16.375], [2.3, 2.704, 19.891], [5.855, 6.489, 18.095], [0.609, 1.261, 20.343], [5.794, 9.05, 23.532], [5.787, 2.548, 21.951], [6.123, 10.127, 16.706], [7.54, 4.949, 23.969], [9.385, 2.415, 19.697], [5.773, 1.011, 15.313], [0.535, 2.502, 23.91], [9.288, 3.799, 23.544], [4.068, 5.529, 17.956], [5.793, 5.269, 22.15], [4.009, 1.558, 20.339], [7.541, 6.388, 22.439], [8.933, 3.98, 18.534], [3.788, 10.009, 16.719], [2.295, 9.046, 23.532], [0.545, 6.382, 22.437], [9.612, 0.337, 15.707], [5.76, 3.928, 18.665], [2.3, 7.793, 21.947], [7.534, 2.506, 23.912], [4.048, 7.755, 23.905], [9.293, 5.272, 22.157], [2.102, 7.666, 19.848], [4.041, 1.135, 22.432], [0.229, 5.17, 18.522], [0.51, 6.466, 20.305], [7.141, 3.489, 15.251], [0.802, 10.159, 16.663], [0.55, 7.752, 23.904], [5.675, 1.202, 17.984], [2.293, 5.266, 22.147], [9.292, 9.051, 23.537], [4.003, 6.903, 20.135], [3.133, 4.268, 19.166], [0.543, 10.193, 23.963], [7.019, 2.018, 13.934], [6.01, 7.676, 19.705], [5.28, 6.276, 14.497], [2.289, 0.018, 22.143], [0.54, 1.134, 22.437], [2.291, 3.798, 23.54], [1.645, 7.407, 14.097], [5.794, 7.797, 21.947], [10.174, 2.25, 15.476], [7.305, 4.768, 17.086], [7.788, 6.378, 13.33], [2.694, 9.286, 18.68], [2.251, 1.631, 18.197], [10.087, 7.848, 12.383], [8.012, 8.969, 12.844], [8.43, 0.639, 13.991], [0.52, 3.739, 19.914], [9.705, 1.181, 18.15], [0.77, 4.316, 16.837], [9.708, 5.062, 12.431], [3.904, 7.083, 16.207], [5.887, 8.355, 15.571], [1.81, 8.187, 16.277], [5.053, 7.318, 15.472], [5.794, 1.017, 12.663], [2.872, 5.173, 14.088], [3.872, 9.516, 17.981], [3.893, 2.115, 16.438]]}, "structure_after_r2SCAN": {"cell_angstrom": [10.5, 10.5, 29.0], "elements": "O O O O O O Si O O O O Si O Si O O O O O O Si Si O O O Si O O Si Si O O Si O O O Si Si O O O Si O Si O Si O O O O O Si Si Si O O Si Si O Si O Si O Si O O O Si O O O Si O O O Hf O O O Hf Hf Hf O O O Hf Hf O O O O O O O O O O O Hf O O Hf O Hf O Hf O O Hf Hf O O Hf O O Hf Hf Hf O O O O O Hf Hf Hf O O O O O O Hf O O O Hf Hf O O Hf Hf O O O La O O O O La O O O O La O O La B O La B La", "tags": "10001101011011010100010001101011110100110100101110011000110110110010001012112222121121221212222111111221211221212112211222212111121221121112221211111111111111111111", "positions_angstrom": [[10.199, 8.912, 14.585], [0.661, 9.747, 8.007], [6.392, 0.08, 5.742], [7.056, 6.276, 7.631], [7.461, 3.284, 12.163], [6.705, 4.474, 9.695], [3.548, 4.322, 8.253], [10.192, 2.947, 11.548], [1.014, 5.761, 5.384], [1.701, 9.561, 10.55], [3.262, 1.048, 11.623], [2.032, 4.522, 5.683], [2.308, 2.891, 14.868], [6.25, 9.509, 9.724], [0.21, 8.219, 5.888], [8.868, 2.179, 9.327], [8.786, 9.761, 6.731], [3.444, 5.336, 9.484], [6.623, 9.384, 8.156], [3.448, 2.837, 8.901], [7.683, 5.137, 8.562], [4.889, 1.277, 11.343], [4.848, 4.446, 7.284], [6.923, 8.059, 5.806], [3.56, 4.6, 5.031], [10.482, 5.552, 9.141], [0.46, 4.579, 14.316], [0.083, 6.417, 7.795], [1.496, 10.452, 9.215], [8.781, 2.547, 7.756], [3.39, 6.872, 11.463], [5.84, 7.616, 12.374], [2.57, 10.086, 11.836], [3.902, 9.224, 12.151], [0.452, 0.403, 5.628], [2.173, 4.705, 11.942], [10.4, 6.648, 6.185], [6.131, 1.59, 6.309], [1.541, 9.771, 13.054], [1.018, 6.219, 10.213], [1.228, 3.154, 5.234], [2.498, 5.715, 10.75], [7.602, 1.926, 6.868], [0.953, 1.858, 6.195], [0.329, 3.967, 9.23], [5.069, 4.354, 5.677], [8.904, 5.722, 9.592], [5.456, 0.387, 10.103], [5.095, 2.842, 10.951], [2.431, 1.623, 6.804], [10.278, 2.245, 7.249], [10.331, 2.583, 10.022], [6.314, 3.864, 11.19], [3.51, 1.493, 7.996], [5.62, 2.829, 5.357], [5.017, 1.381, 7.462], [4.559, 7.97, 11.412], [6.29, 6.195, 13.064], [8.871, 6.285, 5.699], [0.794, 3.331, 15.327], [0.833, 1.356, 9.66], [7.275, 6.494, 6.04], [5.622, 5.062, 12.117], [0.688, 8.379, 13.384], [2.263, 4.556, 7.295], [8.531, 4.134, 7.624], [7.507, 9.325, 10.694], [10.399, 9.663, 6.561], [6.222, 5.468, 5.285], [3.064, 0.186, 8.806], [5.146, 8.296, 9.961], [7.186, 9.444, 6.621], [9.544, 6.454, 17.959], [4.157, 10.046, 23.815], [5.202, 9.015, 18.376], [9.248, 7.598, 19.595], [9.393, 2.399, 21.814], [7.653, 7.606, 23.77], [7.659, 10.048, 23.818], [5.904, 3.647, 23.398], [5.884, 2.141, 19.519], [7.656, 0.988, 22.292], [8.174, 9.964, 16.491], [7.689, 1.49, 20.121], [4.154, 2.353, 23.765], [0.984, 0.035, 18.443], [4.159, 6.233, 22.292], [9.406, -0.131, 22.004], [2.151, 6.387, 17.994], [4.153, 4.796, 23.823], [0.484, 8.751, 19.342], [2.399, 2.393, 21.812], [0.659, 4.792, 23.827], [9.401, 7.647, 21.812], [5.908, -0.13, 22.0], [7.709, 8.715, 19.217], [7.687, 6.347, 20.211], [4.234, 4.298, 16.213], [2.406, 2.541, 19.755], [5.974, 6.36, 17.942], [0.726, 1.09, 20.203], [5.908, 8.898, 23.39], [5.902, 2.396, 21.809], [6.249, 10.01, 16.617], [7.654, 4.797, 23.827], [9.492, 2.248, 19.558], [5.915, 0.916, 15.253], [0.649, 2.35, 23.768], [9.403, 3.647, 23.402], [4.191, 5.358, 17.832], [5.908, 5.117, 22.008], [4.131, 1.432, 20.208], [7.656, 6.236, 22.297], [9.052, 3.818, 18.414], [3.912, 9.885, 16.622], [2.41, 8.895, 23.39], [0.66, 6.23, 22.295], [9.717, 0.207, 15.603], [5.805, 3.811, 18.49], [2.415, 7.642, 21.805], [7.648, 2.354, 23.77], [4.163, 7.603, 23.763], [9.407, 5.12, 22.015], [2.22, 7.505, 19.705], [4.156, 0.984, 22.29], [0.366, 4.993, 18.418], [0.626, 6.308, 20.17], [7.252, 3.422, 15.128], [0.95, 10.07, 16.505], [0.664, 7.601, 23.762], [5.77, 1.072, 17.897], [2.408, 5.115, 22.005], [9.407, 8.899, 23.395], [4.124, 6.736, 19.991], [3.197, 4.115, 19.019], [0.657, 10.042, 23.821], [7.125, 1.921, 13.852], [6.126, 7.52, 19.563], [5.416, 6.159, 14.454], [2.404, -0.133, 22.001], [0.655, 0.982, 22.295], [2.405, 3.646, 23.398], [1.741, 7.285, 14.013], [5.909, 7.645, 21.805], [10.247, 2.128, 15.336], [7.471, 4.684, 16.97], [7.866, 6.289, 13.205], [2.814, 9.14, 18.572], [2.381, 1.458, 18.079], [10.197, 7.745, 12.299], [8.136, 8.864, 12.76], [8.514, 0.506, 13.888], [0.622, 3.57, 19.806], [9.823, 1.028, 18.006], [0.925, 4.081, 16.774], [9.841, 5.0, 12.397], [4.011, 6.977, 16.112], [6.002, 8.25, 15.484], [1.915, 8.062, 16.186], [5.17, 7.21, 15.398], [5.77, 1.031, 12.654], [2.996, 5.05, 14.053], [3.995, 9.386, 17.88], [3.976, 1.963, 16.324]]}, "run_times": ["melt and quench of 2 cells with the learned potential PET-MAD, 64 runs (164 atoms): 2,073 to 5,187 s each on 4 vCPUs (AMD EPYC, Intel Xeon).", "r²SCAN relaxation, 127 runs (164 atoms): 141 to 1,256 s each on 16 vCPUs (AMD EPYC, Intel Xeon).", "HSE06 single point, 4 runs (164 atoms): 614 to 1,033 s each on 16 vCPUs (Intel Xeon)."]}